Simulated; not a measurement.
{"step": "cod* → cyclo[CH2CH2CHCHCH2CHCHCH]* + H*", "abbreviations": {"cod": "1,5-cyclooctadiene, C8H12"}, "face": "Ir(100)", "about": "Part of a network of reactions for the thermal atomic layer deposition of Ir on itself. The slab was cut from the crystal at rev-vdW-DF2's lattice (a = 3.859 Å), and is 7.7 Å thick, with its lowest 60% of atoms held. In rev-vdW-DF2 its surface energy is 22% above that of the lowest face that was tried, (111). In rev-vdW-DF2's tests of this slab with Cl, CO and an adatom, a finer k-mesh than the energies' moved an energy of adsorption by up to 0.009 eV (0.5%), a wider cell (where the site was the same) by 0.02 eV (0.9%), and more held layers by 0.06 eV (3.3%), where the percentages are of those energies' mean size. This face is as it was cut. A real clean Ir(100) takes on a denser, nearly hexagonal top layer, which many adsorbates undo, and which wasn't calculated.", "method": "Plane-wave PAW DFT in our DFT code. rev-vdW-DF2 made the structures and vibrations, from starts that learned potentials proposed, and r²SCAN+rVV10, optB88-vdW and RPBE are single points on those structures. optB88-vdW is close kin to rev-vdW-DF2, so their agreement shows little, and RPBE has no dispersion, so it binds large fragments too weakly. A star marks what is adsorbed. Each fragment is alone in its cell on a clean face, where a film that grows is crowded and rough. Energies are electronic, with no zero-point energy unless they say so. The slab is Ir80, with its lowest 48 atoms held, in a cell of 1.19 nm² by 25 Å, with a dipole correction. Its k-mesh is 2×2 shifted for structures and 3×3 shifted for energies, which are extrapolated from a Gaussian smearing of 0.2 eV. Each energy had a search for lower electronic states. rev-vdW-DF2's also tested for a magnet, and the other methods have spin only where it found one. Wavenumbers are with the slab held still, so by the reduced mass the stretch of a bond to one of its atoms is too low, by up to about half where that atom is much the lighter. Reactants and products are each at their lowest found, and apart, from runs that aren't among those timed here. Free molecules and solids were relaxed in rev-vdW-DF2 too, in cells and meshes of their own, and each method has one cutoff for them and the slab. Atoms count as bonded within 1.22 times the sum of their covalent radii plus 0.1 Å, and hollows of different stacking aren't told apart.", "search": "The learned potential PET-MAD began 18 scans and 40 guesses with the bonds half made, and refined the lowest, which it also tried at 24 other places. Another learned potential climbed from 32 copies of the lowest tops. DFT tried 3 of the lowest paths, and a lower one may exist. Moves between sites and conformers are taken to be faster than the step. One calculator jumped between all these structures, which is the likely cause of any warning on its trajectory's energy.", "known_errors": ["Against 15 barriers of small molecules on Ru, Rh, Ir and NiAl, derived from measurements (three are those of functionals that match molecular beams, one of them RPBE), the mean absolute error was 0.41 eV (46% of the mean size) in rev-vdW-DF2, 0.50 (55%) in r²SCAN+rVV10, 0.35 (39%) in optB88-vdW and 0.16 (18%) in RPBE. On average rev-vdW-DF2 put the 7 from the gas 0.56 eV (77%) too low, the 5 splittings on the surface 0.29 eV (31%) too low and the 3 recombinations 0.28 eV (22%) too high. In rev-vdW-DF2, 29 differences between them of over 0.2 eV (0.87 on average) were 58% off, and 86% had the right sign. So rev-vdW-DF2 missed our pass mark (0.2 eV and 25%, with differences under 50% off and 85% right in sign). RPBE met it. Trends between faces are barely tested. No measured case had a halogen, a precursor or a large ligand, or was on Mo or a silicide.", "A random 162 steps were searched again on PET-MAD alone, about three times as hard and from another seed. In rev-vdW-DF2 its top was over 0.1 eV lower (about 14% of a typical barrier) in 24, and that much higher in 11. Only 10 of the lower ones were converged saddles that lead to the products, and those were at most 0.5 eV lower.", "As a test of the program alone, VASP made r²SCAN+rVV10 single points on the same structures for 1099 steps of smaller fragments without spin. Its barriers differed from our DFT code's by a mean 0.004 eV (0.6% of their mean size), and by at most 0.03."], "outcome": "The top is a saddle that was converged on DFT's forces, with a negative curvature along its mode. DFT relaxations from its two sides gave the structures before and after it. Those could stop at 0.05 eV/Å, so either may be a shelf and no true minimum.", "top_above_the_reactants_eV": {"rev-vdW-DF2": 0.35, "r²SCAN+rVV10": 0.33, "optB88-vdW": 0.4, "RPBE": 0.43, "range": "0.10 eV, 26% of their mean size (0.07 eV without RPBE)"}, "top_above_the_free_molecule_eV": {"rev-vdW-DF2": -2.48, "r²SCAN+rVV10": -2.97, "optB88-vdW": -2.32, "RPBE": -0.39, "range": "2.58 eV, 126% of their mean size (0.65 eV without RPBE)", "signs": "agree"}, "reaction_energy_eV": {"rev-vdW-DF2": -0.71, "r²SCAN+rVV10": -0.87, "optB88-vdW": -0.64, "RPBE": -0.58, "range": "0.29 eV, 41% of their mean size (0.23 eV without RPBE)", "signs": "agree"}, "rates": {"about": "By transition-state theory, at kT/h over the highest in free energy of the top and the two sides, with no tunnelling, diffusion or count of equivalent paths. Where two fragments meet, a constant is per site, and is to be multiplied by both coverages. The adsorbate's atoms vibrate harmonically on a rigid slab, with imaginary modes and those under 50 cm⁻¹ raised to that, which understates the entropy of what is loosely bound.", "°C": [200, 300, 400], "forward": {"rev-vdW-DF2_zero_point_change_to_the_top_eV": -0.05, "rev-vdW-DF2_prefactor_over_the_top_at_300_°C_per_s": "3.8e+12", "log10_rate_constant_per_s": {"rev-vdW-DF2": [9.4, 9.9, 10.4], "r²SCAN+rVV10": [9.7, 10.2, 10.6], "optB88-vdW": [8.9, 9.6, 10.0], "RPBE": [8.6, 9.3, 9.8], "range": [1.1, 0.9, 0.8], "range_without_RPBE": [0.8, 0.6, 0.6]}}, "backward": {"rev-vdW-DF2_zero_point_change_to_the_top_eV": 0.04, "rev-vdW-DF2_prefactor_over_the_top_at_300_°C_per_s": "7.0e+12", "log10_rate_constant_per_s": {"rev-vdW-DF2": [1.1, 3.2, 4.6], "r²SCAN+rVV10": [-0.3, 2.0, 3.7], "optB88-vdW": [1.3, 3.4, 4.8], "RPBE": [1.8, 3.7, 5.1], "range": [2.1, 1.7, 1.4], "range_without_RPBE": [1.6, 1.4, 1.1]}}, "from_the_gas": {"about": "Of an ideal gas that is trapped at every collision, and then either leaves or takes this step, on 15 sites a nm².", "collisions_per_site_and_s_at_10_Pa": [7800.0, 7100.0, 6500.0], "log10_chance_per_collision": {"rev-vdW-DF2": [0.0, 0.0, 0.0], "r²SCAN+rVV10": [0.0, 0.0, 0.0], "optB88-vdW": [0.0, 0.0, 0.0], "RPBE": [-1.5, -2.4, -2.9], "range": [1.5, 2.4, 2.9], "range_without_RPBE": [0.0, 0.0, 0.0]}}}, "in_rev-vdW-DF2": {"apart": {"cod*": "C to 1 Ir (×4)", "cyclo[CH2CH2CHCHCH2CHCHCH]*": "C to 1 Ir (×5)", "H*": "H to 2 Ir"}, "along_the_path": {"before": {"eV_against_the_top_on_the_structures_mesh": -0.37, "parting_C15–H16_Å": 1.1, "bonded": "C to 1 Ir (×4)"}, "top": {"eV_against_the_top_on_the_structures_mesh": 0.0, "parting_C15–H16_Å": 1.18, "bonded": "C to 1 Ir (×4)"}, "after": {"eV_against_the_top_on_the_structures_mesh": -0.8, "parting_C15–H16_Å": 2.3, "bonded": "C to 1 Ir (×5); H to 2 Ir"}}, "at_the_top": {"bonds_to_the_slab_Å": {"C1–Ir(s)": [2.16], "C3–Ir(s)": [2.14], "C11–Ir(s)": [2.14], "C13–Ir(s)": [2.17]}, "own_bonds_Å": {"C1–C3": 1.5, "C3–C5": 1.52, "C5–C8": 1.54, "C8–C11": 1.52, "C11–C13": 1.48, "C13–C15": 1.5, "C15–H16": 1.18, "C1–C18": 1.53, "C15–C18": 1.52}, "bader_charge_e": -0.09, "bader_charges_e": {"C1": -0.1, "C3": -0.1, "C5": 0.04, "C8": 0.05, "C11": -0.09, "C13": -0.11, "C15": -0.03, "C18": 0.06}, "work_function_eV": {"clean": 5.81, "with_it": 4.56}, "d_band_centre_of_the_bonded_atoms_when_clean_eV": -2.02, "largest_move_of_a_slab_atom_Å": 0.16, "wavenumbers_cm-1": "189i 79 102 123 145 209 243 285 318 377 392 460 513 547 617 647 703 739 780 795 810 863 913 936 959 976 989 1016 1028 1102 1126 1159 1185 1201 1219 1234 1259 1262 1289 1302 1313 1338 1343 1353 1398 1406 1414 1429 2008 2813 2863 2883 2892 2896 2903 2910 2923 2932 2962 2963", "structure_Å": "C1 0.00 0.00 2.13; H2 0.42 0.99 2.37; C3 -1.50 0.11 2.09; H4 -1.76 1.18 2.18; C5 -2.41 -0.64 3.04; H6 -2.25 -0.20 4.05; H7 -3.44 -0.36 2.77; C8 -2.35 -2.17 3.20; H9 -1.83 -2.42 4.15; H10 -3.38 -2.52 3.33; C11 -1.73 -3.10 2.16; H12 -2.20 -4.09 2.30; C13 -0.26 -3.32 2.09; H14 -0.02 -4.38 2.24; C15 0.85 -2.45 2.60; H16 1.68 -2.37 1.75; H17 1.45 -3.03 3.32; C18 0.65 -1.01 3.07; H19 0.08 -1.03 4.02; H20 1.65 -0.64 3.32; Ir(s) 0.63 -0.10 0.07; Ir(s) -2.06 -0.12 0.04; Ir(s) -2.11 -2.87 0.07; Ir(s) 0.61 -2.94 0.13"}}, "notes": ["No barrier was sought between the gas and its adsorbed state."], "run_times": ["a search for a fragment's poses with the learned potential PET-MAD (100 atoms): 732 s on 16 vCPUs (AMD EPYC).", "a search for a step's saddles with the learned potential PET-MAD (100 atoms): 750 s on 16 vCPUs (Intel Xeon).", "rev-vdW-DF2 search for a saddle and its ends in our DFT code, with the learned potential PET-MAD choosing the steps (100 atoms): 2,941 s on 16 vCPUs (Intel Xeon).", "rev-vdW-DF2 relaxation of a slab in our DFT code (80 atoms): 58 s on 16 vCPUs (Intel Xeon).", "rev-vdW-DF2 single point on a slab in our DFT code, with a search for lower electronic states, 3 runs (80 to 100 atoms): 29 to 845 s each on 16 vCPUs (AMD EPYC, Intel Xeon).", "r²SCAN+rVV10 single point on a slab in our DFT code, with a search for lower electronic states, 2 runs (80 to 100 atoms): 193 to 325 s each on 16 vCPUs (AMD EPYC, Intel Xeon).", "optB88-vdW single point on a slab in our DFT code, with a search for lower electronic states, 2 runs (80 to 100 atoms): 49 to 89 s each on 16 vCPUs (AMD EPYC).", "RPBE single point on a slab in our DFT code, with a search for lower electronic states, 2 runs (80 to 100 atoms): 47 to 56 s each on 16 vCPUs (AMD EPYC).", "searches for saddles and their ends with a learned potential, and not DFT (100 atoms): 18 s on one shared H100.", "rev-vdW-DF2 force constants of an adsorbate by finite differences in our DFT code, 4 runs (100 atoms): 611 to 1,309 s each on 16 vCPUs (AMD EPYC, Intel Xeon)."]}